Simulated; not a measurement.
{"formula": "Lu4Zr3O12", "space_group": "P1", "property": "second-order optical susceptibility", "method": {"name": "r²SCAN perturbation theory to third order, for the electrons at low frequency with the ions held", "program": "The DFT code, with our own scripts for the figures over directions", "known_error": "In our tests on 17 crystals with gaps over 1.5 eV in r²SCAN, a main entry was typically 15% from the one measured with infrared light and at worst 3 times it, in NaNO₂, and small entries were far rougher."}, "notes": ["The response has local fields but no excitons, and keeps r²SCAN's own gap, which is about 4.8 eV on its k-mesh, though a mesh can miss the band edges.", "d is half of χ⁽²⁾, in Voigt's notation with x along a and y in the plane of a and b. Symmetry, and Kleinman's at low frequency, gives the entries that aren't listed, and all change sign in the inverted crystal.", "A powder's d is Kurtz and Perry's root mean square over orientations, which ignores phase matching. The largest d is a size, without its sign.", "Miller's ratio is the powder's d over the cube of the mean linear susceptibility.", "The remaining notes are on the crystal's structure and ground state.", "The gap in r²SCAN is typically 20 to 30% too narrow, by our tests."], "values": {"powder_d_pm_per_V": 0.8, "largest_d_with_pump_and_harmonic_polarised_alike_pm_per_V": 1.3, "light_polarised_for_that_d": "at θ = 88° from z and φ = −110° from x", "d_pm_per_V": {"d22": 0.89, "d12": 0.74, "d31": 0.52, "d33": 0.44, "d16": -0.36, "d11": 0.25, "d32": -0.25, "d14": 0.21, "d23": 0.15, "d13": 0.02}, "refractive_indices_for_light_polarised": {"at θ = 42° from z and φ = 69° from x": 2.052, "at θ = 81° from z and φ = 169° from x": 2.092, "at θ = 49° from z and φ = −93° from x": 2.1}, "miller_ratio_pm_per_V": 0.022}, "structure": {"cell": {"a": 6.299, "b": 6.316, "c": 6.323, "alpha": 99.11, "beta": 99.59, "gamma": 99.35}, "sites": [["Lu", "1a", 0, 0, 0], ["Lu", "1a", 0.0888, 0.5499, 0.2497], ["Lu", "1a", 0.5334, 0.2961, 0.1751], ["Lu", "1a", 0.7014, 0.8251, 0.469], ["Zr", "1a", 0.2505, 0.0791, 0.5487], ["Zr", "1a", 0.3924, 0.6916, 0.8607], ["Zr", "1a", 0.7807, 0.3843, 0.7216], ["O", "1a", 0.0733, 0.5954, 0.9026], ["O", "1a", 0.2138, 0.256, 0.2942], ["O", "1a", 0.3155, 0.7618, 0.544], ["O", "1a", 0.3358, 0.0069, 0.9359], ["O", "1a", 0.4482, 0.3698, 0.7642], ["O", "1a", 0.4697, 0.6304, 0.1752], ["O", "1a", 0.5707, 0.1211, 0.4586], ["O", "1a", 0.7136, 0.7542, 0.8036], ["O", "1a", 0.817, 0.5025, 0.442], ["O", "1a", 0.8163, 0.2733, 0.0268], ["O", "1a", 0.9744, 0.125, 0.6782], ["O", "1a", 0.9806, 0.8699, 0.2945]], "relaxed_in": "r²SCAN", "starting_structure": "a guess, made by putting other elements into another crystal's structure, and relaxing or resizing it with learned potentials"}, "ground_state": {"method": "r²SCAN", "program": "dft", "energy_above_hull_meV_per_atom": 0, "magnetic_order": "none"}, "run_times": {"this_property": ["r²SCAN DFPT Raman tensors and χ⁽²⁾ with their ground state (19 atoms, 3×3×3 k-mesh, further k-points of its own for the field's response): 3.1 min on 16 vCPUs (AMD EPYC)."]}}